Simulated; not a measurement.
{"formula": "ZrFePH", "space_group": "P4/nmm", "property": "relaxed structure and formation energy", "method": {"name": "r²SCAN", "program": "dft", "known_error": "On compounds other than oxides and halides in our tests, it missed measured formation enthalpies by 0.06 eV per atom and volumes by 1.6% on average. Its competing phases and elements may have used any of our builds. Put on one zero, their energies agreed within 0.13 meV per atom in nine of ten, but about one magnetic run in fifty ended in another state."}, "notes": ["A learned potential took the relaxation's first steps, and DFT finished it. No distortion of lower symmetry was looked for, except any that an order of spins or orbitals brings, so the crystal may be unstable against one.", "The hull is built from a list of measured and predicted phases of these elements, in the same method. Most of those were relaxed by a learned potential and then loosely by DFT, which in a few left the potential's cell as it was.", "In our tests the cohesive energies of 22 transition metals missed by 0.4 eV per atom on average, and a compound carries its elements' errors in proportion.", "The states at the Fermi level are averaged over about 0.1 eV.", "The formation energy leaves out zero-point energy, which matters with so much hydrogen.", "Our list of phases has no other structure of this formula, so none was compared.", "r²SCAN puts the magnetic metals Cr, Fe and Co too low in energy beside many of their compounds, so this crystal's energy above the hull may be too high."], "values": {"formation_energy_eV_per_atom": -0.781, "energy_above_hull_meV_per_atom": 90, "cohesive_energy_eV_per_atom": 4.8, "band_gap_eV": 0.0, "states_at_fermi_level_per_eV_per_atom": 0.34, "unenhanced_sommerfeld_coefficient_mJ_per_K2_per_mol_of_atoms": 0.8, "density_g_per_cm3": 6.62, "volume_Å3_per_atom": 11.22, "magnetic_order": "none", "dimensions_of_bonding": 3, "is_polar": false, "nearest_neighbours_Å": {"Zr–H": 2.14, "Fe–P": 2.18}, "neighbours": {"Zr": "4 H at 2.14 Å, 4 P at 2.80 Å, 4 Fe at 2.89 Å and 8 Zr (4 at 3.41 and 4 at 3.66 Å) [1 more P at 3.27 Å]", "Fe": "4 P at 2.18 Å, 4 Fe at 2.59 Å and 4 Zr at 2.89 Å [FeP₄ tetrahedron, angles 107 to 115°]", "P": "4 Fe at 2.18 Å and 4 Zr at 2.80 Å", "H": "4 Zr at 2.14 Å"}, "lowest_mixture_of_other_formulas": [{"formula": "ZrPH", "space_group": "P-6m2", "share_of_atoms": 0.75, "formation_energy_eV_per_atom": -1.163, "structure_is_from": "OQMD"}, {"formula": "Fe", "share_of_atoms": 0.25}], "energy_above_that_mixture_meV_per_atom": 90}, "structure": {"origin_choice": 2, "cell": {"a": 3.664, "c": 6.689}, "sites": [["Zr", "2c", 0.25, 0.25, 0.3344], ["Fe", "2a", 0.75, 0.25, 0], ["P", "2c", 0.25, 0.25, 0.8239], ["H", "2b", 0.75, 0.25, 0.5]], "relaxed_in": "r²SCAN", "before_relaxation": {"source": "a calculated one from the Alexandria database", "space_group": "P4/nmm", "origin_choice": 2, "cell": {"a": 3.683, "c": 6.73}, "sites": [["Zr", "2c", 0.25, 0.25, 0.3358], ["Fe", "2a", 0.75, 0.25, 0], ["P", "2c", 0.25, 0.25, 0.8215], ["H", "2b", 0.75, 0.25, 0.5]]}}, "notes_on_the_results": {"notes": ["Through its 4 P and 4 H, Zr shares faces with 4 Zr, edges with 4 Zr and 4 Fe, and corners with 4 Zr and 8 Fe. Through its 4 P, Fe shares edges with 4 Zr and 4 Fe, and corners with 8 Zr and 4 Fe (Fe–P–Fe 115°).", "The formation energy is relative to ω-Zr (lower in r²SCAN than its usual form), ferromagnetic bcc Fe, black P (measured enthalpies usually start from red P or else from white P, which lies higher) and H₂ molecules.", "This is the lowest state found from 14 collinear starts. With the two compared states relaxed and with the full k-points, this state lies 30 meV per Fe below parallel spins."]}, "run_times": {"relaxation_and_ground_state": ["The learned potential PET-OMat, first guess at the structure, which DFT may not use (8 atoms): 8 s on 4 vCPUs (AMD EPYC).", "r²SCAN single point, 19 runs: from 6 s (8 atoms, 384 k-points, light settings) to 36 s (16 atoms, 196 k-points, spin-polarised, light settings) on 4 vCPUs (Intel Xeon), summing to 5.0 min.", "r²SCAN single point, 6 runs (spin-polarised, light settings): from 7 s (16 atoms, 150 k-points) to 28 s (32 atoms, 96 k-points) on 16 vCPUs, summing to 1.8 min.", "r²SCAN relaxation (8 atoms, 400 k-points, 7 steps): 15 s on 4 vCPUs (Intel Xeon).", "r²SCAN relaxation, 7 runs (spin-polarised): from 4 s (8 atoms, 384 k-points, 2 steps) to 52 s (16 atoms, 200 k-points, 9 steps) on 16 vCPUs (Intel Xeon), summing to 3.0 min.", "r²SCAN single point with band energies (8 atoms, 486 k-points, bands at 234 k-points): 19 s on 4 vCPUs (Intel Xeon).", "Together these used 1.7 vCPU-hours."]}}